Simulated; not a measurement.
{"formula": "UTiF6", "space_group": "Immm", "property": "Bader charges", "method": {"name": "r²SCAN+U (U = 1 eV on uranium and 1.4 eV on Ti), with Bader's analysis of the density", "program": "our DFT code", "known_error": "In our tests on over 100 crystals, our DFT code's and VASP's mean charges of an element differed by 0.01 e in the median, and by about 0.3 e at most, in perchlorates, where our DFT code's match a calculation with all the electrons."}, "notes": ["A Bader charge is not an oxidation state: in a salt it's usually smaller, and in an alloy it also counts how the atoms share the space.", "Our own script averages the atoms' charges, and gives any maximum of the density on a bond between two like atoms of a non-metal or metalloid to those atoms.", "The values leave out spin–orbit coupling.", "The remaining notes are on the crystal's structure and ground state.", "The ground state's moments on uranium are the spins alone, without the orbital moments that spin–orbit coupling brings. The real moments on uranium, and their order, may be quite different, or they may vanish.", "An order of f orbitals can distort a crystal far more here than it really does.", "In our tests on five chlorides and bromides, the gap in r²SCAN with a U was up to 1.5 eV too narrow. We have tested no fluoride, whose gap may be several eV too narrow.", "With spin–orbit coupling a gap in r²SCAN+U is usually too narrow, so it needn't be nearer the real one than the gap without.", "r²SCAN+U can choose the wrong magnetic order, or give one to a crystal that really has none."], "structure": {"cell": {"a": 6.01, "b": 6.154, "c": 8.629}, "sites": [["U", "2a", 0, 0, 0], ["Ti", "2c", 0.5, 0.5, 0], ["F", "4i", 0, 0, 0.2675], ["F", "8n", 0.2735, 0.2681, 0]], "relaxed_in": "r²SCAN+U (U = 1 eV on uranium and 1.4 eV on Ti)", "starting_structure": "a calculated one from the Alexandria database"}, "values": {"mean_charges_e": {"U": 2.46, "Ti": 2.22, "F": -0.78}, "mean_basin_volumes_Å3": {"U": 20.8, "Ti": 8.2, "F": 17.3}}, "ground_state": {"method": "r²SCAN+U", "program": "our DFT code", "energy_above_hull_meV_per_atom": 92, "magnetic_order": "ferromagnetic"}, "notes_on_the_results": {"notes": ["The basins leave out 17% of the cell, where the density is under 0.001 electrons per bohr³.", "The remaining notes are on the crystal's structure and ground state.", "The crystal's relaxation began in space group Fm-3m with 8 atoms in the primitive cell, and didn't keep that symmetry."]}, "run_times": {"this_property": ["Our DFT code, r²SCAN+U single point with Bader charges (8 atoms, 288 k-points, spin-polarised): 52 s on 4 vCPUs (Intel Xeon)."]}}